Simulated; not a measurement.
{"material": "amorphous Sc₀.₅Tb₀.₅O₁.₀₉N₀.₂₇ on InP", "family": "amorphous insulators on silicon, germanium and other cubic channels", "design": {"channel": "InP", "host": "Tb", "guest": "Sc", "share": 0.5, "nitrogen": 0.2}, "what": "one cell of amorphous Sc₀.₅Tb₀.₅O₁.₀₉N₀.₂₇", "formula": "Sc22Tb22N12O48", "method": "Quenched from the melt with the learned potential PET-MAD, which also gave the vibrations, and relaxed with its cell in r²SCAN (our DFT code). The gap with vibrations is from one snapshot, so its difference from the gap at rest is noisy. A gap is at Γ. It passes over one filled level for every 20 anions, and up to as many empty ones that are spread over fewer than ten atoms. The optical permittivity is from r²SCAN in VASP.", "check_against_measurements": {"summary": "This method failed its check, against internal photoemission from one group on 12 channels and photoemission from seven groups on silicon. Between channels, a change in the insulator's conduction edge over the channel's valence edge was 0.68 eV off (root mean square), where 0.5 was allowed and predicting no change gives 0.70. A change of insulator was 0.69 eV off for electrons, against 0.64, and 0.87 for holes, against 0.92. Without silica, both were about twice as far off as predicting no change. Against internal photoemission, the conduction edges of insulators other than silica lay 0.5 eV too low on silicon, on average, and 0.5 eV too high on germanium. Barriers for holes were 0.7 eV too high on average, and Al₂O₃'s and HfO₂'s on silicon 0.9 to 2.3 eV too high. Nine of the alloy channels weren't compared, SiGe among them. The channel's gap, which the barrier for electrons subtracts, is unchecked, as are the density, the permittivity and the bonds.", "properties": {}}, "known_limit": "Where our DFT code holds a lanthanide's 4f shell in the core, it uses pslibrary's PAW files with an added f projector. That projector was set by agreement with VASP, so a repeat in VASP isn't wholly independent.", "caveats": ["The learned potential treated Tb as Y. DFT has Tb with its 4f shell in the core, so the edges leave out any 4f levels.", "By our own rule, a cell is partly crystallised if its cations' strongest Bragg peak is over half a perfect crystal's. Glassy ones have 0.15 to 0.4 of it, and some lie between.", "The hybrid's gaps of these glasses can miss those of real films by about 2 eV either way. Silica's is 9.9 eV against a measured 8.9 (Afanas'ev and Stesmans, 2000)."], "quench_ps": 14.4, "partly_crystallised": false, "density_g_cm3": 6.124, "optical_permittivity_zz": 4.63, "gap_ev": {"r2scan": 3.179, "hse06": 3.936, "dielectric_dependent_pbe0": 4.408, "dielectric_dependent_pbe0_with_vibrations": 4.247}, "cations": {"Sc": {"anions_around": 5.409, "median_bond_angstrom": 2.104}, "Tb": {"anions_around": 6.182, "median_bond_angstrom": 2.319}}, "largest_force_left_ev_angstrom": 0.031, "structure_from_learned_potential": {"lattice_angstrom": [[11.345, 0.0, 0.0], [0.0, 11.345, 0.0], [0.0, 0.0, 11.345]], "sites_fractional": [["O", 0.4077, 0.6756, 0.6505], ["O", 0.54, 0.764, 0.3758], ["O", 0.7241, 0.7912, 0.6535], ["Tb", 0.1122, 0.4783, 0.9863], ["O", 0.4635, 0.4086, 0.2385], ["O", 0.9609, 0.3721, 0.0646], ["Tb", 0.202, 0.9556, 0.2286], ["Tb", 0.9887, 0.9823, 0.7296], ["Sc", 0.397, 0.8148, 0.7596], ["O", 0.9805, 0.7966, 0.6631], ["Sc", 0.1558, 0.9468, 0.9453], ["O", 0.7818, 0.8812, 0.3609], ["N", 0.9719, 0.6878, 0.4198], ["Tb", 0.8591, 0.7261, 0.8205], ["Tb", 0.3386, 0.1903, 0.1804], ["O", 0.8692, 0.5689, 0.6942], ["Sc", 0.1522, 0.6639, 0.7867], ["Tb", 0.9763, 0.4065, 0.6971], ["O", 0.4756, 0.9688, 0.8121], ["O", 0.2569, 0.4311, 0.4397], ["Sc", 0.6785, 0.4348, 0.508], ["Sc", 0.379, 0.8203, 0.4266], ["Sc", 0.8514, 0.7329, 0.2894], ["O", 0.7143, 0.337, 0.0774], ["N", 0.9153, 0.1534, 0.397], ["N", 0.2342, 0.8406, 0.8227], ["Sc", 0.8488, 0.2495, 0.9953], ["O", 0.0041, 0.407, 0.3021], ["O", 0.7224, 0.6371, 0.1865], ["N", 0.807, 0.3335, 0.5947], ["Sc", 0.8587, 0.6857, 0.5563], ["O", 0.7284, 0.614, 0.4543], ["O", 0.8556, 0.3414, 0.8371], ["O", 0.4769, 0.4254, 0.9675], ["Tb", 0.7238, 0.1349, 0.4957], ["O", 0.3928, 0.4194, 0.6544], ["Sc", 0.2221, 0.2204, 0.9158], ["N", 0.2281, 0.3185, 0.0772], ["O", 0.8263, 0.0608, 0.6673], ["Sc", 0.4197, 0.3672, 0.4158], ["N", 0.2791, 0.0458, 0.047], ["O", 0.1588, 0.8253, 0.0882], ["O", 0.6046, 0.9001, 0.1099], ["Tb", 0.6633, 0.959, 0.7448], ["Sc", 0.304, 0.5737, 0.5377], ["Sc", 0.7325, 0.4786, 0.7811], ["Sc", 0.0819, 0.1213, 0.4523], ["O", 0.4733, 0.7257, 0.8948], ["O", 0.8928, 0.86, 0.1573], ["O", 0.7286, 0.5987, 0.9052], ["Tb", 0.3099, 0.7099, 0.0214], ["O", 0.967, 0.9016, 0.9169], ["Sc", 0.3658, 0.4634, 0.0998], ["Tb", 0.2252, 0.3368, 0.6435], ["N", 0.0185, 0.6437, 0.9106], ["N", 0.7296, 0.1287, 0.9135], ["O", 0.12, 0.0098, 0.5895], ["Tb", 0.8388, 0.4714, 0.1837], ["O", 0.4534, 0.2038, 0.3334], ["O", 0.5079, 0.1793, 0.0778], ["O", 0.0528, 0.9533, 0.3558], ["O", 0.7089, 0.0841, 0.268], ["Tb", 0.0557, 0.2576, 0.1899], ["Sc", 0.7538, 0.2163, 0.7475], ["O", 0.5643, 0.2955, 0.5092], ["O", 0.6108, 0.3344, 0.7916], ["O", 0.6113, 0.1318, 0.6674], ["Tb", 0.5864, 0.6903, 0.5604], ["O", 0.1792, 0.1485, 0.2955], ["Sc", 0.0032, 0.7497, 0.059], ["Tb", 0.4765, 0.0051, 0.0031], ["O", 0.1551, 0.5363, 0.6488], ["Tb", 0.2863, 0.0432, 0.7008], ["O", 0.3365, 0.1838, 0.5647], ["O", 0.3495, 0.2109, 0.7951], ["O", 0.4631, 0.6338, 0.1223], ["Tb", 0.6252, 0.2568, 0.2404], ["Tb", 0.115, 0.5733, 0.316], ["O", 0.2182, 0.5693, 0.1397], ["N", 0.7453, 0.3811, 0.339], ["Sc", 0.5851, 0.2895, 0.9621], ["O", 0.125, 0.3439, 0.8226], ["Tb", 0.8007, 0.974, 0.0224], ["O", 0.7236, 0.8493, 0.8991], ["O", 0.6175, 0.5361, 0.668], ["O", 0.3784, 0.9189, 0.5809], ["O", 0.0588, 0.2871, 0.5531], ["O", 0.586, 0.007, 0.4594], ["Sc", 0.6165, 0.9244, 0.3034], ["Sc", 0.9083, 0.328, 0.4341], ["Tb", 0.0921, 0.8197, 0.4943], ["Sc", 0.4255, 0.0717, 0.4476], ["O", 0.4869, 0.5306, 0.454], ["Sc", 0.4898, 0.2621, 0.672], ["Tb", 0.5614, 0.5884, 0.2847], ["O", 0.9694, 0.6258, 0.181], ["N", 0.2396, 0.7052, 0.4251], ["O", 0.9255, 0.1229, 0.1129], ["Tb", 0.6235, 0.7139, 0.0202], ["Sc", 0.8842, 0.0135, 0.2847], ["O", 0.1318, 0.0839, 0.8297], ["Tb", 0.4448, 0.5324, 0.8042], ["N", 0.2694, 0.5731, 0.893], ["N", 0.3736, 0.9576, 0.3129]]}, "structure_after_r2scan": {"lattice_angstrom": [[11.403, 0.061, -0.018], [0.061, 11.395, -0.011], [-0.018, -0.011, 11.314]], "sites_fractional": [["O", 0.4037, 0.6722, 0.655], ["O", 0.5383, 0.7638, 0.3738], ["O", 0.721, 0.792, 0.6505], ["Tb", 0.1105, 0.4797, 0.9916], ["O", 0.4645, 0.4067, 0.2396], ["O", 0.961, 0.3702, 0.0649], ["Tb", 0.2002, 0.956, 0.2283], ["Tb", 0.9867, 0.9851, 0.7289], ["Sc", 0.396, 0.8146, 0.7592], ["O", 0.9735, 0.801, 0.6596], ["Sc", 0.1563, 0.9445, 0.944], ["O", 0.7844, 0.8784, 0.3603], ["N", 0.9714, 0.6867, 0.4169], ["Tb", 0.8589, 0.7279, 0.8174], ["Tb", 0.3391, 0.1868, 0.1809], ["O", 0.8665, 0.5714, 0.6903], ["Sc", 0.1575, 0.6601, 0.7879], ["Tb", 0.9765, 0.4096, 0.6984], ["O", 0.4715, 0.9713, 0.8081], ["O", 0.2567, 0.4318, 0.4384], ["Sc", 0.677, 0.4359, 0.5095], ["Sc", 0.3775, 0.8195, 0.4255], ["Sc", 0.8545, 0.733, 0.2827], ["O", 0.7157, 0.3368, 0.0781], ["N", 0.9197, 0.1569, 0.392], ["N", 0.2336, 0.8376, 0.8213], ["Sc", 0.8497, 0.2507, 0.9944], ["O", 0.0017, 0.4073, 0.3035], ["O", 0.7252, 0.6379, 0.1868], ["N", 0.8053, 0.3351, 0.5962], ["Sc", 0.8545, 0.6894, 0.5517], ["O", 0.724, 0.6134, 0.4548], ["O", 0.8549, 0.3425, 0.8371], ["O", 0.4797, 0.4222, 0.9708], ["Tb", 0.7216, 0.1402, 0.4922], ["O", 0.3929, 0.4203, 0.6523], ["Sc", 0.2197, 0.2205, 0.917], ["N", 0.229, 0.3177, 0.0787], ["O", 0.8234, 0.0632, 0.6641], ["Sc", 0.4197, 0.367, 0.4152], ["N", 0.2803, 0.0431, 0.0457], ["O", 0.1582, 0.8247, 0.0867], ["O", 0.6089, 0.9017, 0.1125], ["Tb", 0.66, 0.9606, 0.7376], ["Sc", 0.3042, 0.5715, 0.5392], ["Sc", 0.7336, 0.4797, 0.7805], ["Sc", 0.0838, 0.1215, 0.4532], ["O", 0.4723, 0.73, 0.8978], ["O", 0.8946, 0.8602, 0.1555], ["O", 0.7286, 0.6011, 0.9034], ["Tb", 0.3117, 0.7081, 0.0238], ["O", 0.9659, 0.9019, 0.9162], ["Sc", 0.3664, 0.46, 0.0996], ["Tb", 0.2251, 0.3366, 0.6476], ["N", 0.0222, 0.6449, 0.9068], ["N", 0.7292, 0.134, 0.9129], ["O", 0.1208, 0.0092, 0.5909], ["Tb", 0.8397, 0.4704, 0.1855], ["O", 0.4559, 0.2011, 0.3348], ["O", 0.5094, 0.1758, 0.0758], ["O", 0.0521, 0.9544, 0.3568], ["O", 0.7096, 0.0838, 0.2756], ["Tb", 0.0524, 0.2544, 0.1936], ["Sc", 0.7527, 0.2189, 0.7456], ["O", 0.5645, 0.297, 0.5089], ["O", 0.6093, 0.337, 0.7909], ["O", 0.61, 0.1361, 0.6664], ["Tb", 0.5821, 0.6912, 0.5612], ["O", 0.1803, 0.1474, 0.2975], ["Sc", 0.0045, 0.7513, 0.0561], ["Tb", 0.4764, 0.0019, 0.0014], ["O", 0.1559, 0.5346, 0.6502], ["Tb", 0.2877, 0.0436, 0.7013], ["O", 0.3379, 0.182, 0.565], ["O", 0.3451, 0.2154, 0.7939], ["O", 0.4658, 0.6318, 0.1221], ["Tb", 0.625, 0.2572, 0.2397], ["Tb", 0.1176, 0.5707, 0.3165], ["O", 0.2208, 0.5685, 0.1412], ["N", 0.7446, 0.3801, 0.3408], ["Sc", 0.5879, 0.2857, 0.9619], ["O", 0.1225, 0.3442, 0.8261], ["Tb", 0.7989, 0.9757, 0.0218], ["O", 0.7219, 0.8532, 0.8958], ["O", 0.6168, 0.5366, 0.6681], ["O", 0.3814, 0.9151, 0.5807], ["O", 0.0583, 0.2869, 0.5537], ["O", 0.5878, 0.0049, 0.4633], ["Sc", 0.6204, 0.9226, 0.3071], ["Sc", 0.9094, 0.3284, 0.4365], ["Tb", 0.0904, 0.8196, 0.495], ["Sc", 0.4271, 0.0701, 0.449], ["O", 0.4856, 0.5301, 0.4551], ["Sc", 0.4888, 0.2635, 0.6718], ["Tb", 0.5636, 0.5871, 0.2856], ["O", 0.9733, 0.6245, 0.1761], ["N", 0.2397, 0.7053, 0.4267], ["O", 0.9245, 0.122, 0.1134], ["Tb", 0.6245, 0.7163, 0.0215], ["Sc", 0.8851, 0.0129, 0.2849], ["O", 0.1319, 0.0831, 0.8312], ["Tb", 0.4492, 0.5293, 0.8068], ["N", 0.2729, 0.5691, 0.8955], ["N", 0.3703, 0.9582, 0.3156]]}, "run_times": ["r²SCAN and HSE06 on the channel's crystal in our DFT code (8 atoms): 28 s on 16 vCPUs (AMD EPYC).", "melt, quench and vibrations of the glass with PET-MAD, 6 runs (104 atoms): 1,867 to 4,102 s each on 4 vCPUs (AMD EPYC).", "r²SCAN relaxation of the glass in our DFT code, 6 runs (104 atoms): 170 to 653 s each on 16 vCPUs (AMD EPYC, Intel Xeon).", "levels of the glass in our DFT code, once with HSE06 and twice with dielectric-dependent PBE0, 6 runs (104 atoms): 413 to 1,219 s each on 16 vCPUs (Intel Xeon).", "melt and quench of the insulator on the channel with PET-MAD, 10 runs (241 atoms): 643 to 1,554 s each on 16 vCPUs (AMD EPYC, Intel Xeon).", "r²SCAN relaxation of the stack in our DFT code, 10 runs (241 atoms): 414 to 930 s each on 16 vCPUs (Intel Xeon)."]}